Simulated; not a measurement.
{"formula": "Cs3Cu2I5", "space_group": "Pnma", "property": "each d shell's own U and V, and the gap and moments with them", "method": {"name": "linear response for U and V in r²SCAN, starting from the crystal as relaxed in r²SCAN+rVV10", "program": "dft", "settings": {"element": "Cu"}, "run_in": "r²SCAN+U+V", "as_run": ["Linear response in the DFT code, in r²SCAN, gives this crystal no U. Cu has a full d shell, with every orbital at least 97% filled, and a full shell barely responds to a shift of its levels, so that a U from it would mean nothing."], "in_general": "U, the repulsion within a d shell, and V, that with the ligands' p shells, come from their occupations' response to shifted levels, self-consistently in r²SCAN, on the ground state's structure and magnetic order. A U belongs to its functional and orbitals, here the 2+ ions'. Gaps missed measured ones by 0.4 eV on average in chlorides, bromides and chalcogenides, and 1 in oxides. MnF₂'s is over 3 eV too narrow. The DFT code calculates the states, their responses and each U and V. Our own scripts take means, gaps and orbitals' shares from its outputs, and the middle of any V that it gives only as a range."}, "values": {"mean_U_by_linear_response_in_r²SCAN_in_eV": null, "mean_V_to_the_ligands_by_linear_response_in_r²SCAN_in_eV": null, "band_gap_by_r²SCAN+U+V_in_eV": null, "band_gap_by_r²SCAN+U_with_its_own_U_and_no_V_in_eV": null, "largest_moment_of_an_atom_by_r²SCAN+U+V_in_μB": null}, "structure": {"cell": {"a": 10.089, "b": 11.576, "c": 14.145}, "sites": [["Cs", "4c", 0.0887, 0.25, 0.0505], ["Cs", "8d", 0.0521, 0.5107, 0.3224], ["Cu", "4c", 0.2118, 0.25, 0.4548], ["Cu", "4c", 0.2409, 0.25, 0.6268], ["I", "4c", 0.1593, 0.25, 0.7938], ["I", "4c", 0.2957, 0.25, 0.2841], ["I", "4c", 0.4615, 0.25, 0.0116], ["I", "8d", 0.1938, 0.5589, 0.0497]], "relaxed_in": "r²SCAN+rVV10", "starting_structure": "a measured one from the Crystallography Open Database"}, "notes_on_the_results": {"notes": ["Linear response in the DFT code, in r²SCAN, gives this crystal no U. Cu has a full d shell, with every orbital at least 97% filled, and a full shell barely responds to a shift of its levels, so that a U from it would mean nothing."]}, "run_times": {"this_calculation": ["r²SCAN+U+V ground state (40 atoms, 2 k-points): 32 s on 60 vCPUs (AMD EPYC)."]}}